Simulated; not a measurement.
{"formula": "Cu2As4S3Cl2", "space_group": "P2_1/m", "property": "effective masses", "method": {"name": "r²SCAN+rVV10 without spin–orbit coupling or phonons, as the bare bands' conductivity masses, averaged over each edge's carriers at 300 K", "program": "The DFT code and BoltzTraP2 26.3.1", "known_error": "We have no test on bands as narrow as its holes', whose masses depend strongly on the functional, and whose real carriers often hop as small polarons, while in our tests the electrons' masses of 12 semiconductors were 8% off HSE06's."}, "notes": ["The layers lie in the ab plane.", "A carrier's mass is the harmonic mean over directions.", "The distance to the next band is the least at one k-point, among the states within 0.1 eV of the edge.", "Coordinates of k are in the reciprocal axes of the conventional cell.", "The remaining notes are on the crystal's structure and ground state.", "r²SCAN binds monovalent Cu in halides too weakly against divalent Cu and the metal, by 0.3 to 0.5 eV for each Cu atom in our tests against measurement. So it makes the real CuCl, CuBr and CuI unstable, and halides with less Cu too stable.", "r²SCAN+rVV10 puts Cu's and Ag's filled d levels too high, so such a compound's gap is typically 0.6 to 1.1 eV too narrow, and can close."], "caution": "Some of these results are doubtful; see the notes after them.", "values": {"electron_mass_mₑ": 1.4, "electron_masses_by_direction_mₑ": {"along b": 0.97, "at 15° from [101]": 1.3, "at 21° from [10−1]": 3.0}, "electron_mass_within_layers_mₑ": 1.4, "electron_density_of_states_mass_mₑ": 1.6, "effective_density_of_conduction_states_at_300_K_per_cm3": 5.2e+19, "conduction_bottom_at": "Γ", "distance_to_the_next_conduction_band_eV": 0.22, "hole_mass_mₑ": 4.5, "hole_masses_by_direction_mₑ": {"along b": 2.4, "at 20° from the normal to the ab plane": 6.3, "at 20° from a": 10}, "hole_mass_within_layers_mₑ": 3.9, "hole_density_of_states_mass_mₑ": 6.9, "effective_density_of_valence_states_at_300_K_per_cm3": 4.6e+20, "valence_top_at": "near k = (0.15, 0, 0.21)", "distance_to_the_next_valence_band_eV": 0.0}, "structure": {"cell": {"a": 6.144, "b": 6.897, "c": 11.793, "beta": 102.91}, "sites": [["Cu", "4f", 0.0573, 0.0321, 0.1901], ["As", "2e", 0.4931, 0.25, 0.898], ["As", "2e", 0.5784, 0.25, 0.5958], ["As", "4f", 0.2379, 0.0691, 0.6086], ["S", "2e", 0.7609, 0.25, 0.7866], ["S", "4f", 0.304, -0.0022, 0.8003], ["Cl", "2e", 0.1081, 0.25, 0.0507], ["Cl", "2e", 0.2093, 0.25, 0.3512]], "relaxed_in": "r²SCAN+rVV10", "starting_structure": "a calculated one from the Materials Project"}, "ground_state": {"method": "r²SCAN+rVV10", "program": "dft", "energy_above_hull_meV_per_atom": 33, "magnetic_order": "none"}, "notes_on_the_results": {"notes": ["HSE06 puts the valence top at zone-boundary point k = (0, 0, 0.5), so the holes' masses may differ from these."]}, "run_times": {"this_property": ["r²SCAN+rVV10 single point with band energies, 6 runs (22 atoms, 24 k-points): from 15 s (bands at 38 k-points) to 53 s (bands at 320 k-points) on 16 vCPUs (AMD EPYC), summing to 3.6 min.", "r²SCAN+rVV10 single point with band energies (22 atoms, 24 k-points, bands at 1 k-point): 19 s on 4 vCPUs (AMD EPYC).", "BoltzTraP2, band interpolation and Boltzmann transport (22 atoms, 10 bands, 600 irreducible k-points): 22 s on 4 vCPUs (AMD EPYC).", "Together these used 60 vCPU-minutes."]}}